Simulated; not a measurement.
{"material": "Au(111) on V-ended VB₂(0001) (aluminium diboride structure)", "family": "metal films on borides", "design": {"metal": "Au(111)", "substrate": "VB2(0001):V"}, "interface": "Au(111) on V-ended VB₂(0001) (aluminium diboride structure)", "metal_structure": "fcc", "model": "A clean film on a clean face, at 0 K. It is strained to a common cell with at least six of its atoms to a layer, and never to a smaller one or a multiple of that, even where the two lattices match, so it usually meets the face at many different sites. The work of adhesion is the work to part them, or twice the metal's surface energy if that is less. The contact angle follows from it by the Young–Dupré equation.", "method": "r²SCAN+rVV10 with PAW at 450 eV, in the DFT code. The learned potential PET-MAD searched for the face's reconstruction and the film's placing, and DFT relaxed the lowest that it found, with the ceramic's lower half held and the film's outer layers rigid. There is no dipole correction. The metal's surface energy is for the film's own strain, by r²SCAN+rVV10, with its own PAW datasets and a smooth cutoff centred on 420 eV. The crystal was strained in the plane as the film is, and its planes' spacing was relaxed. A slab of eight such planes, with one cell in the plane and so no room to reconstruct, was relaxed, and counted from that crystal. With no strain that method gives 1.21 J/m², against 1.22 at 450 eV in the DFT code. Each material's crystal, the ceramic's surface energy and an insulator's band edges were calculated once beforehand, and aren't among this design's timed runs. The crystals and edges are from the DFT code, and a surface energy whose method isn't given above is from the DFT code.", "check_against_measurements": {"summary": "The work of adhesion was compared with published wetting, mostly read at second hand (Samsonov 1973, Passerone 2006 and 2007, and others). Nearly all is of liquid drops, whose works were divided by 0.78, the median ratio of the liquids' measured tensions to the calculated surface energies. On 18 pairs, changes were 1.21 J/m² off, against 1.36 for predicting none. All 18 were calculated to wet fully, though 13 were measured at over 90°, perhaps on oxidised faces. Each value is then twice the metal's surface energy, whatever the substrate. With one disputed pair, Cu on TiB₂, the method is no better than predicting no change. The height is unchecked. Those pairs are all on TiB₂, ZrB₂ and HfB₂, so the other borides are unchecked, as are films of Sb, Bi and compounds.", "properties": {"work of adhesion": {"bar": "missed, with an error in a change of 1.21 J/m² where at most 0.45 was allowed, and 55% of signs right where 80% were needed", "least_change_taken_as_resolved": "1.3 J/m²"}}}, "caution": "Some of these results are doubtful; see the notes after them.", "work_of_adhesion_J_per_m2": 2.68, "work_to_part_J_per_m2": 4.23, "work_to_part_before_sides_relax_J_per_m2": 4.5, "work_to_part_by_PET_MAD_J_per_m2": 3.72, "given_back_as_sides_relax_J_per_m2": {"film": 0.25, "ceramic": 0.03}, "contact_angle_degrees": 0, "metal_surface_energy_J_per_m2": 1.34, "ceramic_surface_energy_mean_of_both_faces_J_per_m2": 3.79, "first_layer_above_highest_ceramic_atom_angstrom": 2.1, "first_layer_to_nearest_ceramic_atom": {"Au–B": {"least_angstrom": 3.42, "mean_angstrom": 3.48, "film_atoms": 7, "film_atoms_near_the_least": 7, "near_means_within_angstrom": 0.35}, "Au–V": {"least_angstrom": 2.67, "mean_angstrom": 2.71, "film_atoms": 7, "film_atoms_near_the_least": 7, "near_means_within_angstrom": 0.35}}, "in_the_top_angstrom_of_a_cell_of_the_bare_face": "1 V", "area_angstrom2": 54.0, "film_principal_strains": [0.029, 0.029], "angle_as_laid_between_film_shortest_in_plane_bond_and_face_shortest_repeat_degrees": 21.8, "k_mesh": [4, 4, 1], "structure_relaxed_by_PET_MAD": {"cell_angstrom": [[-7.459, 2.584, 0.0], [1.492, -7.751, 0.0], [0.0, 0.0, 27.801]], "elements": ["B", "B", "B", "B", "B", "B", "B", "B", "B", "B", "B", "B", "B", "B", "V", "V", "V", "V", "V", "V", "V", "B", "B", "B", "B", "B", "B", "B", "B", "B", "B", "B", "B", "B", "B", "V", "V", "V", "V", "V", "V", "V", "B", "B", "B", "B", "B", "B", "B", "B", "B", "B", "B", "B", "B", "B", "V", "V", "V", "V", "V", "V", "V", "Au", "Au", "Au", "Au", "Au", "Au", "Au", "Au", "Au", "Au", "Au", "Au", "Au", "Au", "Au", "Au", "Au", "Au", "Au", "Au", "Au", "Au", "Au", "Au", "Au", "Au", "Au", "Au"], "positions_angstrom": [[-2.983, -3.444, 5.5], [-4.475, -0.861, 5.5], [-5.967, 1.723, 5.5], [0.0, -3.444, 5.5], [-1.492, -0.861, 5.5], [-1.492, -6.028, 5.5], [-5.967, -3.444, 5.5], [-1.492, -4.306, 5.5], [-2.983, -1.722, 5.5], [-4.475, 0.862, 5.5], [-5.967, -1.722, 5.5], [0.0, -1.722, 5.5], [0.0, -6.889, 5.5], [-4.475, -4.306, 5.5], [-2.984, -5.167, 7.028], [-4.475, -2.584, 7.028], [-5.967, 0.0, 7.028], [-0.0, -5.167, 7.028], [-1.492, -2.584, 7.028], [-2.984, 0.0, 7.028], [1.492, -7.751, 7.028], [-2.983, -3.445, 8.507], [-4.475, -0.861, 8.507], [-5.967, 1.722, 8.507], [-0.0, -3.445, 8.507], [-1.492, -0.861, 8.507], [-1.492, -6.029, 8.507], [-5.967, -3.445, 8.507], [-1.492, -4.306, 8.507], [-2.983, -1.722, 8.507], [-4.475, 0.861, 8.507], [-5.967, -1.722, 8.507], [-0.0, -1.722, 8.507], [-0.0, -6.89, 8.507], [-4.475, -4.306, 8.507], [-2.983, -5.166, 10.005], [-4.474, -2.583, 10.006], [-5.966, 0.0, 10.005], [0.001, -5.167, 10.006], [-1.492, -2.584, 10.006], [-2.983, 0.001, 10.005], [0.0, 0.0, 10.005], [-2.983, -3.444, 11.538], [-4.475, -0.861, 11.537], [-5.966, 1.723, 11.535], [0.001, -3.444, 11.537], [-1.493, -0.862, 11.54], [-1.492, -6.027, 11.54], [-5.965, -3.445, 11.541], [-1.492, -4.305, 11.538], [-2.983, -1.722, 11.538], [-4.476, 0.864, 11.538], [-5.965, -1.721, 11.539], [-0.0, -1.723, 11.537], [0.0, -6.889, 11.542], [-4.475, -4.305, 11.537], [-2.99, -5.161, 12.938], [-4.468, -2.584, 12.942], [-5.966, 0.004, 12.936], [0.006, -5.158, 12.933], [-1.492, -2.588, 12.94], [-2.993, -0.003, 12.934], [0.006, -0.01, 12.934], [-7.493, -6.026, 15.016], [-8.937, -3.418, 14.996], [-4.468, -6.03, 15.067], [-7.437, -0.847, 15.052], [-10.429, -0.851, 15.098], [-5.956, -3.483, 15.013], [-4.494, -0.861, 15.057], [-6.661, -5.78, 17.602], [-6.312, -2.768, 17.61], [-9.082, -3.992, 17.63], [-5.865, 0.113, 17.5], [-8.673, -1.054, 17.551], [-4.0, -4.643, 17.538], [-10.899, 0.857, 17.531], [-5.014, -6.038, 19.934], [-4.587, -3.086, 19.934], [-7.358, -4.193, 19.934], [-4.161, -0.133, 19.934], [-6.931, -1.24, 19.934], [-9.702, -2.347, 19.934], [-9.276, 0.606, 19.934], [-8.423, -5.546, 22.301], [-7.997, -2.593, 22.301], [-3.309, -6.284, 22.301], [-7.571, 0.36, 22.301], [-10.341, -0.748, 22.301], [-5.653, -4.439, 22.301], [-5.226, -1.486, 22.301]]}, "structure_relaxed_by_DFT": {"cell_angstrom": [[-7.459, 2.584, 0.0], [1.492, -7.751, 0.0], [0.0, 0.0, 27.801]], "elements": ["B", "B", "B", "B", "B", "B", "B", "B", "B", "B", "B", "B", "B", "B", "V", "V", "V", "V", "V", "V", "V", "B", "B", "B", "B", "B", "B", "B", "B", "B", "B", "B", "B", "B", "B", "V", "V", "V", "V", "V", "V", "V", "B", "B", "B", "B", "B", "B", "B", "B", "B", "B", "B", "B", "B", "B", "V", "V", "V", "V", "V", "V", "V", "Au", "Au", "Au", "Au", "Au", "Au", "Au", "Au", "Au", "Au", "Au", "Au", "Au", "Au", "Au", "Au", "Au", "Au", "Au", "Au", "Au", "Au", "Au", "Au", "Au", "Au", "Au", "Au"], "positions_angstrom": [[-2.983, -3.444, 5.5], [-4.475, -0.861, 5.5], [-5.967, 1.723, 5.5], [0.0, -3.444, 5.5], [-1.492, -0.861, 5.5], [-1.492, -6.028, 5.5], [-5.967, -3.444, 5.5], [-1.492, -4.306, 5.5], [-2.983, -1.722, 5.5], [-4.475, 0.862, 5.5], [-5.967, -1.722, 5.5], [0.0, -1.722, 5.5], [0.0, -6.889, 5.5], [-4.475, -4.306, 5.5], [-2.984, -5.167, 7.028], [-4.475, -2.584, 7.028], [-5.967, 0.0, 7.028], [-0.0, -5.167, 7.028], [-1.492, -2.584, 7.028], [-2.984, 0.0, 7.028], [1.492, -7.751, 7.028], [-2.983, -3.445, 8.507], [-4.475, -0.861, 8.507], [-5.967, 1.722, 8.507], [0.0, -3.445, 8.507], [-1.492, -0.861, 8.507], [-1.492, -6.029, 8.507], [-5.967, -3.445, 8.507], [-1.492, -4.306, 8.507], [-2.983, -1.722, 8.507], [-4.475, 0.861, 8.507], [-5.967, -1.722, 8.507], [0.0, -1.722, 8.507], [0.0, -6.89, 8.507], [-4.475, -4.306, 8.507], [-2.983, -5.166, 10.014], [-4.474, -2.584, 10.015], [-5.967, 0.0, 10.011], [0.001, -5.167, 10.014], [-1.492, -2.584, 10.014], [-2.984, 0.001, 10.014], [-0.0, -0.0, 10.013], [-2.983, -3.444, 11.548], [-4.475, -0.86, 11.54], [-5.967, 1.723, 11.534], [0.001, -3.445, 11.536], [-1.494, -0.861, 11.544], [-1.491, -6.026, 11.546], [-5.965, -3.446, 11.546], [-1.492, -4.306, 11.54], [-2.982, -1.723, 11.54], [-4.476, 0.864, 11.535], [-5.962, -1.722, 11.537], [-0.001, -1.725, 11.532], [0.0, -6.89, 11.544], [-4.476, -4.304, 11.538], [-2.995, -5.164, 12.91], [-4.469, -2.579, 12.915], [-5.968, 0.006, 12.897], [0.01, -5.153, 12.902], [-1.484, -2.588, 12.912], [-2.996, -0.0, 12.903], [0.007, -0.017, 12.9], [-7.527, -6.034, 14.992], [-8.929, -3.392, 14.965], [-4.491, -6.038, 15.051], [-7.406, -0.865, 15.042], [-10.426, -0.854, 15.065], [-5.947, -3.513, 14.984], [-4.497, -0.84, 15.039], [-6.642, -5.783, 17.529], [-6.339, -2.754, 17.536], [-9.094, -4.041, 17.556], [-5.882, 0.097, 17.432], [-8.717, -1.121, 17.459], [-4.036, -4.626, 17.449], [-10.861, 0.844, 17.436], [-5.016, -6.041, 19.783], [-4.59, -3.088, 19.783], [-7.36, -4.196, 19.783], [-4.163, -0.136, 19.783], [-6.934, -1.243, 19.783], [-9.704, -2.35, 19.783], [-9.278, 0.603, 19.783], [-8.425, -5.549, 22.15], [-7.999, -2.596, 22.15], [-3.311, -6.287, 22.15], [-7.573, 0.357, 22.15], [-10.343, -0.751, 22.15], [-5.655, -4.442, 22.15], [-5.229, -1.489, 22.15]]}, "work_of_adhesion_is_capped": "The calculated work to part is larger than the metal's own work of cohesion, so the work of adhesion is the latter. The work to part is the interface's, and a margin of under about 0.1 J/m² doesn't settle which would break first.", "notes_on_the_results": {"warnings": ["The first layer's atoms have moved sideways against one another by 1.0 Å in rms, so that layer has turned or rearranged under the rest of the film, and the results are for that structure. In PET-MAD this placing takes 3.72 J/m² to part, against a median of 3.36 for all 16.", "Relaxed from where they part, the two sides would give 4.45 J/m². The work to part is less, since a side lies lower when it's relaxed as it was first made.", "To fit the cell, the film's area is enlarged by over 5%. The metal's surface energy is that strained film's. The comparison with measurements used unstrained ones, so it doesn't test this one.", "The work to part, the contact angle and any cap on the work of adhesion are the strained film's too. A thick film or a drop would shed the strain, and its values would need a less strained cell."]}, "run_times": ["search of a film's placings with PET-MAD (91 atoms): 54 s on 16 vCPUs (AMD EPYC).", "r²SCAN+rVV10 relaxation of a slab, 5 runs (28 to 91 atoms): 37 to 301 s each on 16 vCPUs (AMD EPYC, Intel Xeon).", "r²SCAN+rVV10 relaxation of a metal's crystal and slab, 2 runs (8 atoms): 22 to 27 s each on 16 vCPUs (AMD EPYC, Intel Xeon)."]}